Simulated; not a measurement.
{"formula": "MgCu5Zn2", "space_group": "Immm", "property": "relaxed structure and formation energy", "method": {"name": "r²SCAN", "program": "dft", "known_error": "On alloys and other crystals with few anions or none in our tests, it missed measured formation enthalpies by 0.05 eV per atom and volumes by 1.5% on average. Its competing phases and elements may have used any of our builds. Put on one zero, their energies agreed within 0.13 meV per atom in nine of ten, but about one magnetic run in fifty ended in another state."}, "notes": ["A learned potential took the relaxation's first steps, and DFT finished it. No distortion of lower symmetry was looked for, except any that an order of spins or orbitals brings, so the crystal may be unstable against one.", "The hull is built from a list of measured and predicted phases of these elements, in the same method. Most of those were relaxed by a learned potential and then loosely by DFT, which in a few left the potential's cell as it was.", "In our tests the cohesive energies of 22 transition metals missed by 0.4 eV per atom on average, and a compound carries its elements' errors in proportion.", "The states at the Fermi level are averaged over about 0.1 eV.", "A label such as Cu1 counts that element's sites, in the structure's order.", "The formation energy is relative to hcp Mg, fcc Cu and hcp Zn.", "Our list of phases has no other structure of this formula, so none was compared."], "structure": {"cell": {"a": 2.666, "b": 7.878, "c": 9.882}, "sites": [["Mg", "2a", 0, 0, 0], ["Cu", "2d", 0.5, 0, 0.5], ["Cu", "8l", 0, 0.2287, 0.3717], ["Zn", "4j", 0.5, 0, 0.2511]], "relaxed_in": "r²SCAN", "before_relaxation": {"source": "a calculated one from the Alexandria database", "space_group": "Immm", "cell": {"a": 2.723, "b": 7.969, "c": 9.991}, "sites": [["Mg", "2a", 0, 0, 0], ["Cu", "2d", 0.5, 0, 0.5], ["Cu", "8l", 0, 0.2286, 0.3719], ["Zn", "4j", 0.5, 0, 0.2507]]}}, "values": {"formation_energy_eV_per_atom": -0.029, "energy_above_hull_meV_per_atom": 90, "cohesive_energy_eV_per_atom": 3.04, "band_gap_eV": 0.0, "states_at_fermi_level_per_eV_per_atom": 0.29, "unenhanced_sommerfeld_coefficient_mJ_per_K2_per_mol_of_atoms": 0.69, "density_g_per_cm3": 7.56, "volume_Å3_per_atom": 12.97, "magnetic_order": "none", "dimensions_of_bonding": 3, "is_polar": false, "nearest_neighbours_Å": {"Cu–Zn": 2.46, "Mg–Mg": 2.67}, "neighbours": {"Mg": "2 Mg at 2.67 Å, 4 Zn at 2.82 Å and 8 Cu at 2.82 Å", "Cu1": "2 Zn at 2.46 Å and 10 Cu (8 at 2.57 and 2 at 2.67 Å) [cuboctahedron]", "Cu2": "3 Zn (1 at 2.46 and 2 at 2.54 Å), 7 Cu at 2.54 to 2.77 Å and 2 Mg at 2.82 Å [anticuboctahedron]", "Zn": "7 Cu (3 at 2.46 and 4 at 2.54 Å), 2 Zn at 2.67 Å and 2 Mg at 2.82 Å"}, "lowest_mixture_of_other_formulas": [{"formula": "Cu3Zn", "space_group": "Pm-3m", "share_of_atoms": 0.625, "formation_energy_eV_per_atom": -0.076, "structure_is_by_analogy": true}, {"formula": "Mg2Cu3Zn", "space_group": "P6_3/mmc", "share_of_atoms": 0.188, "formation_energy_eV_per_atom": -0.173, "structure_is_from": "Alexandria"}, {"formula": "MgCuZn", "space_group": "Imma", "share_of_atoms": 0.188, "formation_energy_eV_per_atom": -0.208, "structure_is_from": "the Materials Project"}], "energy_above_that_mixture_meV_per_atom": 90}, "notes_on_the_results": {"notes": ["No lower state came from starting with parallel spins."]}, "run_times": {"relaxation_and_ground_state": ["The learned potential PET-MAD, first guess at the structure, which DFT may not use (8 atoms): 13 s on 4 vCPUs (AMD EPYC).", "r²SCAN single point, 5 runs (8 atoms): from 10 s (375 k-points, light settings) to 23 s (900 k-points) on 4 vCPUs (Intel Xeon), summing to 79 s.", "r²SCAN relaxation, 2 runs (8 atoms, 6 steps): 9 s (375 k-points) and 20 s (900 k-points) on 16 vCPUs (Intel Xeon).", "r²SCAN single point with band energies (8 atoms, 432 k-points, bands at 378 k-points): 17 s on 16 vCPUs (Intel Xeon).", "Together these used 18 vCPU-minutes."]}}